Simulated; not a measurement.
{"formula": "Tl3MnSb2S6", "space_group": "P-1", "property": "effective masses", "method": {"name": "r²SCAN without spin–orbit coupling or phonons, as the bare bands' conductivity masses, averaged over each edge's carriers at 300 K", "program": "The DFT code and BoltzTraP2 26.3.1", "known_error": "We have no test on magnets, whose masses depend strongly on the functional."}, "notes": ["A carrier's mass is the harmonic mean over directions.", "The distance to the next band is the least at one k-point, among the states within 0.1 eV of the edge.", "The moments are held in their order, which a real crystal may have lost at 300 K. Another order, even of nearly the same energy, can halve or double a heavy mass.", "The remaining notes are on the crystal's structure and ground state.", "r²SCAN can choose the wrong magnetic order, or give one to a crystal that really has none."], "caution": "Some of these results are doubtful; see the notes after them.", "values": {"electron_mass_mₑ": 1.2, "electron_masses_by_direction_mₑ": {"at 20° from [011]": 0.57, "at 3° from the normal to the bc plane": 2.2, "at 13° from [01−1]": 5.1}, "electron_density_of_states_mass_mₑ": 1.9, "effective_density_of_conduction_states_at_300_K_per_cm3": 6.7e+19, "distance_to_the_next_conduction_band_of_its_spin_eV": 0.98, "hole_mass_mₑ": 0.83, "hole_masses_by_direction_mₑ": {"at 17° from [11−1]": 0.46, "at 15° from [101]": 0.92, "at 25° from [011]": 2.9}, "hole_density_of_states_mass_mₑ": 1.6, "effective_density_of_valence_states_at_300_K_per_cm3": 5e+19, "distance_to_the_next_valence_band_of_its_spin_eV": 0.15}, "structure": {"cell": {"a": 6.644, "b": 6.917, "c": 7.76, "alpha": 101.69, "beta": 96.66, "gamma": 117.42}, "sites": [["Tl", "1a", 0, 0, 0], ["Tl", "2i", 0.3006, 0.6535, 0.0104], ["Mn", "1h", 0.5, 0.5, 0.5], ["Sb", "2i", 0.1721, 0.8383, 0.5206], ["S", "2i", 0.1294, 0.4003, 0.3287], ["S", "2i", 0.2797, 0.2311, 0.7198], ["S", "2i", 0.492, 0.1766, 0.298]], "relaxed_in": "r²SCAN", "starting_structure": "a calculated one from the Alexandria database"}, "ground_state": {"method": "r²SCAN", "program": "dft", "energy_above_hull_meV_per_atom": 46, "magnetic_order": "antiferromagnetic"}, "notes_on_the_results": {"notes": ["The gap of these bands, 0.26 eV, is well under HSE06's, 0.53, but HSE06 can overstate the gaps of such compounds, so either may be the nearer.", "The real crystal may be a metal, without these band edges.", "The magnetic cell is twice as large as the crystal's primitive cell. That folds the bands, so the next band can be the same one, brought from another wavevector.", "The remaining notes are on the crystal's structure and ground state.", "The crystal's relaxation began in space group C2/m with 12 atoms in the primitive cell, and didn't keep that symmetry.", "Calculated moments can open a gap as narrow as this crystal's in one that is really a metal, as r²SCAN's do in TaSe₂, though a real gap may also be wider."]}, "run_times": {"this_property": ["r²SCAN single point with band energies, 5 runs (24 atoms, 84 k-points, spin-polarised): from 63 s (bands at 55 k-points) to 5.4 min (bands at 320 k-points) on 16 vCPUs (Intel Xeon), summing to 14 min.", "BoltzTraP2, band interpolation and Boltzmann transport (24 atoms, 10 bands, 575 irreducible k-points): 9 s on 4 vCPUs (AMD EPYC).", "Together these used 3.8 vCPU-hours."]}}